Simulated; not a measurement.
{"formula": "C3H2K2O5", "space_group": "P2_1/c", "property": "Bader charges", "method": {"name": "r²SCAN+rVV10, with Bader's analysis of the density", "program": "our DFT code", "known_error": "In our tests on over 100 crystals, our DFT code's and VASP's mean charges of an element differed by 0.01 e in the median, and by about 0.3 e at most, in perchlorates, where our DFT code's match a calculation with all the electrons."}, "notes": ["Sites are numbered by element in the order of the structure's list, and are given only where an element's atoms differ by 0.05 e or more.", "A Bader charge is not an oxidation state: in a salt it's usually smaller, and in an alloy it also counts how the atoms share the space.", "Our own script averages the atoms' charges, and gives any maximum of the density on a bond between two like atoms of a non-metal or metalloid to those atoms.", "The remaining notes are on the crystal's structure and ground state.", "The gap in r²SCAN+rVV10 is typically 20 to 30% too narrow, by our tests."], "structure": {"cell": {"a": 6.854, "b": 7.747, "c": 12.06, "beta": 109}, "sites": [["K", "4e", 0.0383, 0.0426, 0.2425], ["K", "4e", 0.2783, 0.1085, 0.5568], ["H", "4e", 0.3633, 0.5773, 0.4742], ["H", "4e", 0.4415, 0.0519, 0.1847], ["C", "4e", 0.1545, 0.7265, 0.5324], ["C", "4e", 0.3411, 0.6058, 0.5584], ["C", "4e", 0.4626, 0.2001, 0.8641], ["O", "4e", 0.0669, 0.7411, 0.6087], ["O", "4e", 0.1082, 0.6919, 0.9367], ["O", "4e", 0.3175, 0.0487, 0.1153], ["O", "4e", 0.3421, 0.1086, 0.7848], ["O", "4e", 0.4374, 0.1447, 0.3847]], "relaxed_in": "r²SCAN+rVV10", "starting_structure": "a measured one from the Crystallography Open Database"}, "values": {"mean_charges_e": {"K": 0.88, "H": 0.32, "C": 1.33, "O": -1.28}, "charges_of_unlike_sites_e": {"H1": 0.04, "H2": 0.6, "C1": 1.74, "C2": 0.48, "C3": 1.76, "O1": -1.3, "O2": -1.31, "O3": -1.18, "O4": -1.29, "O5": -1.31}, "mean_basin_volumes_Å3": {"K": 19.1, "H": 4.1, "C": 5.4, "O": 17.1}}, "ground_state": {"method": "r²SCAN+rVV10", "program": "our DFT code", "energy_above_hull_meV_per_atom": 117, "magnetic_order": "none"}, "notes_on_the_results": {"notes": ["The basins leave out 2% of the cell, where the density is under 0.001 electrons per bohr³."]}, "run_times": {"this_property": ["Our DFT code, r²SCAN+rVV10 single point with Bader charges (48 atoms, 72 k-points): 25 s on 16 vCPUs (AMD EPYC)."]}}